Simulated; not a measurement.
{"material": "amorphous Nb₀.₆Zr₀.₄O₂.₃ on 4H-SiC", "family": "amorphous insulators on GaN and silicon carbide", "design": {"channel": "4H-SiC", "host": "Nb", "guest": "Zr", "share": 0.4, "nitrogen": 0}, "what": "one periodic stack of amorphous Nb₀.₆Zr₀.₄O₂.₃ and 4H-SiC(0001), with two interfaces", "formula": "Nb18Zr12C120H24O81Si120", "method": "Quenched from the melt with the learned potential PET-MAD, and partly relaxed in r²SCAN with the channel's inner planes held. The barriers use this stack's line-up, HSE06 edges for the channel, and dielectric-dependent PBE0 edges for the vibrating glass. The channel is two mirrored halves, whose backs are capped with hydrogen and face each other across a gap.", "check_against_measurements": {"summary": "Barriers for holes were compared with 18 photoemission values from three groups, mostly of simple oxides on GaN. A change of insulator within one group's values was 0.63 eV off, against 1.03 eV for predicting no change, but among the metal oxides alone it was hardly better than predicting no change. Barriers for electrons failed the same check (1.6 eV off, no better than no change), and oxynitrides, the interface's own dipole and the other properties are unchecked.", "properties": {"barrier for holes": {"bar": "missed, with an error in a change of 0.63 eV, where 0.5 was allowed and predicting no change gives 1.03", "least_change_taken_as_resolved": "0.65 eV"}}, "failed": {"barrier for electrons": "an error in a change of 1.63 eV, against a bar of 0.50 and 1.60 for predicting no change"}}, "known_limit": "Against 12 measured cases on GaN and SiC, ten of this method's conduction edges were within about 0.8 eV, as often high as low. MgO's was about 3 eV too low, and that of an oxide of Al and Ti 1.5 eV too high. So a change in the barrier for electrons between insulators was no better than predicting none.", "caveats": ["By our own rule, a cell is partly crystallised if its cations' strongest Bragg peak is over half a perfect crystal's. Glassy ones have 0.15 to 0.4 of it, and some lie between.", "The hybrid's gaps of these glasses can miss those of real films by about 2 eV either way. Silica's is 9.9 eV against a measured 8.9 (Afanas'ev and Stesmans, 2000), and MgO's barriers on GaN are 2.3 eV for holes and 0.1 for electrons, against a measured 1.2 and 2.8 (Supardan and colleagues, 2019)."], "quench_ps": 14.1, "partly_crystallised": false, "strongest_bragg_peak_of_the_cations": 0.266, "barriers_ev": {"electrons": -0.155, "holes": 2.193}, "r2scan_gap_at_one_k_point_ev": 2.002, "largest_force_left_ev_angstrom": 0.101, "structure_from_learned_potential": {"lattice_angstrom": [[9.228, 5.328, 0.0], [-9.228, 5.328, 0.0], [0.0, 0.0, 46.194]], "sites_fractional": [["Si", 0.0042, 0.5021, 0.5937], ["Si", 0.1639, 0.8319, 0.5932], ["Si", 0.0027, 0.9983, 0.5934], ["Si", 0.1678, 0.3296, 0.5946], ["Si", 0.3329, 0.6678, 0.5933], ["Si", 0.3347, 0.1672, 0.5918], ["Si", 0.5001, 0.5061, 0.594], ["Si", 0.6677, 0.8352, 0.5936], ["Si", 0.499, 0.0017, 0.5929], ["Si", 0.667, 0.3365, 0.5927], ["Si", 0.8354, 0.6694, 0.5919], ["Si", 0.8331, 0.1657, 0.5933], ["C", 0.1678, 0.668, 0.5794], ["C", 0.3323, 0.9988, 0.5794], ["C", 0.1668, 0.1651, 0.5793], ["C", 0.3316, 0.4998, 0.5801], ["C", 0.501, 0.8352, 0.5799], ["C", 0.5009, 0.338, 0.5798], ["C", 0.6673, 0.6689, 0.5797], ["C", 0.8353, 0.9997, 0.5801], ["C", 0.667, 0.1686, 0.5796], ["C", 0.8355, 0.5008, 0.5802], ["C", 0.0008, 0.8341, 0.5784], ["C", 0.0014, 0.3331, 0.5808], ["Si", 0.1669, 0.6668, 0.5388], ["Si", 0.3328, 0.9993, 0.5387], ["Si", 0.1663, 0.1663, 0.5387], ["Si", 0.3327, 0.4996, 0.5392], ["Si", 0.5001, 0.8337, 0.5389], ["Si", 0.5001, 0.3346, 0.5388], ["Si", 0.6665, 0.6672, 0.5388], ["Si", 0.8337, 0.9996, 0.539], ["Si", 0.6667, 0.167, 0.5388], ["Si", 0.8338, 0.5, 0.5389], ["Si", 0.0003, 0.8339, 0.5383], ["Si", 0.0005, 0.3334, 0.5394], ["C", 0.1667, 0.5, 0.5252], ["C", 0.3333, 0.8333, 0.5252], ["C", 0.1667, 1.0, 0.5252], ["C", 0.3333, 0.3333, 0.5252], ["C", 0.5, 0.6667, 0.5252], ["C", 0.5, 0.1667, 0.5252], ["C", 0.6667, 0.5, 0.5252], ["C", 0.8333, 0.8333, 0.5252], ["C", 0.6667, 1.0, 0.5252], ["C", 0.8333, 0.3333, 0.5252], ["C", 0.0, 0.6667, 0.5252], ["C", 0.0, 0.1667, 0.5252], ["Si", 0.1667, 0.5, 0.4842], ["Si", 0.3333, 0.8333, 0.4842], ["Si", 0.1667, 1.0, 0.4842], ["Si", 0.3333, 0.3333, 0.4842], ["Si", 0.5, 0.6667, 0.4842], ["Si", 0.5, 0.1667, 0.4842], ["Si", 0.6667, 0.5, 0.4842], ["Si", 0.8333, 0.8333, 0.4842], ["Si", 0.6667, 1.0, 0.4842], ["Si", 0.8333, 0.3333, 0.4842], ["Si", 0.0, 0.6667, 0.4842], ["Si", 0.0, 0.1667, 0.4842], ["C", 0.1667, 0.6667, 0.4706], ["C", 0.3333, 0.0, 0.4706], ["C", 0.1667, 0.1667, 0.4706], ["C", 0.3333, 0.5, 0.4706], ["C", 0.5, 0.8333, 0.4706], ["C", 0.5, 0.3333, 0.4706], ["C", 0.6667, 0.6667, 0.4706], ["C", 0.8333, 0.0, 0.4706], ["C", 0.6667, 0.1667, 0.4706], ["C", 0.8333, 0.5, 0.4706], ["C", 0.0, 0.8333, 0.4706], ["C", 0.0, 0.3333, 0.4706], ["Si", 0.1667, 0.6667, 0.4297], ["Si", 0.3333, 0.0, 0.4297], ["Si", 0.1667, 0.1667, 0.4297], ["Si", 0.3333, 0.5, 0.4297], ["Si", 0.5, 0.8333, 0.4297], ["Si", 0.5, 0.3333, 0.4297], ["Si", 0.6667, 0.6667, 0.4297], ["Si", 0.8333, 0.0, 0.4297], ["Si", 0.6667, 0.1667, 0.4297], ["Si", 0.8333, 0.5, 0.4297], ["Si", 0.0, 0.8333, 0.4297], ["Si", 0.0, 0.3333, 0.4297], ["C", 1.0, 0.5, 0.4162], ["C", 0.1667, 0.8333, 0.4162], ["C", 0.0, 0.0, 0.4162], ["C", 0.1667, 0.3333, 0.4162], ["C", 0.3333, 0.6667, 0.4162], ["C", 0.3333, 0.1667, 0.4162], ["C", 0.5, 0.5, 0.4162], ["C", 0.6667, 0.8333, 0.4162], ["C", 0.5, 1.0, 0.4162], ["C", 0.6667, 0.3333, 0.4162], ["C", 0.8333, 0.6667, 0.4162], ["C", 0.8333, 0.1667, 0.4162], ["Si", 1.0, 0.5, 0.3752], ["Si", 0.1667, 0.8333, 0.3752], ["Si", 0.0, 0.0, 0.3752], ["Si", 0.1667, 0.3333, 0.3752], ["Si", 0.3333, 0.6667, 0.3752], ["Si", 0.3333, 0.1667, 0.3752], ["Si", 0.5, 0.5, 0.3752], ["Si", 0.6667, 0.8333, 0.3752], ["Si", 0.5, 1.0, 0.3752], ["Si", 0.6667, 0.3333, 0.3752], ["Si", 0.8333, 0.6667, 0.3752], ["Si", 0.8333, 0.1667, 0.3752], ["C", 0.1667, 0.6667, 0.3616], ["C", 0.3333, 0.0, 0.3616], ["C", 0.1667, 0.1667, 0.3616], ["C", 0.3333, 0.5, 0.3616], ["C", 0.5, 0.8333, 0.3616], ["C", 0.5, 0.3333, 0.3616], ["C", 0.6667, 0.6667, 0.3616], ["C", 0.8333, 0.0, 0.3616], ["C", 0.6667, 0.1667, 0.3616], ["C", 0.8333, 0.5, 0.3616], ["C", 0.0, 0.8333, 0.3616], ["C", 0.0, 0.3333, 0.3616], ["H", 0.1667, 0.6667, 0.3384], ["H", 0.3333, 0.0, 0.3384], ["H", 0.1667, 0.1667, 0.3384], ["H", 0.3333, 0.5, 0.3384], ["H", 0.5, 0.8333, 0.3384], ["H", 0.5, 0.3333, 0.3384], ["H", 0.6667, 0.6667, 0.3384], ["H", 0.8333, 0.0, 0.3384], ["H", 0.6667, 0.1667, 0.3384], ["H", 0.8333, 0.5, 0.3384], ["H", 0.0, 0.8333, 0.3384], ["H", 0.0, 0.3333, 0.3384], ["Si", 0.0003, 0.5041, 0.9991], ["Si", 0.168, 0.8338, 0.9991], ["Si", 0.0021, 0.0034, 0.9991], ["Si", 0.1654, 0.3359, 0.0001], ["Si", 0.3328, 0.671, 0.0003], ["Si", 0.3323, 0.1698, 0.0008], ["Si", 0.5009, 0.5073, 0.0019], ["Si", 0.667, 0.8393, 0.0013], ["Si", 0.5003, 0.0039, 0.9997], ["Si", 0.6655, 0.3372, 0.9994], ["Si", 0.8322, 0.6687, 0.9989], ["Si", 0.8328, 0.1715, 0.999], ["C", 0.1653, 0.6679, 0.0138], ["C", 0.3324, 0.0017, 0.0132], ["C", 0.1655, 0.169, 0.0137], ["C", 0.332, 0.5033, 0.0137], ["C", 0.499, 0.8369, 0.0139], ["C", 0.5006, 0.3377, 0.0139], ["C", 0.6691, 0.672, 0.0143], ["C", 0.8363, 0.0061, 0.0129], ["C", 0.6668, 0.1709, 0.0133], ["C", 0.8332, 0.5027, 0.0127], ["C", 0.0004, 0.8353, 0.0122], ["C", 0.9989, 0.337, 0.0132], ["Si", 0.1662, 0.6666, 0.0544], ["Si", 0.333, 0.9999, 0.0542], ["Si", 0.166, 0.1668, 0.0545], ["Si", 0.3328, 0.5005, 0.0546], ["Si", 0.4995, 0.8339, 0.0546], ["Si", 0.5004, 0.3339, 0.0546], ["Si", 0.6675, 0.6676, 0.0548], ["Si", 0.8344, 0.0016, 0.0542], ["Si", 0.6669, 0.1676, 0.0542], ["Si", 0.8334, 0.5004, 0.054], ["Si", 0.0001, 0.8336, 0.0538], ["Si", 0.9995, 0.334, 0.0542], ["C", 0.1667, 0.5, 0.068], ["C", 0.3333, 0.8333, 0.068], ["C", 0.1667, 1.0, 0.068], ["C", 0.3333, 0.3333, 0.068], ["C", 0.5, 0.6667, 0.068], ["C", 0.5, 0.1667, 0.068], ["C", 0.6667, 0.5, 0.068], ["C", 0.8333, 0.8333, 0.068], ["C", 0.6667, 1.0, 0.068], ["C", 0.8333, 0.3333, 0.068], ["C", 0.0, 0.6667, 0.068], ["C", 0.0, 0.1667, 0.068], ["Si", 0.1667, 0.5, 0.109], ["Si", 0.3333, 0.8333, 0.109], ["Si", 0.1667, 1.0, 0.109], ["Si", 0.3333, 0.3333, 0.109], ["Si", 0.5, 0.6667, 0.109], ["Si", 0.5, 0.1667, 0.109], ["Si", 0.6667, 0.5, 0.109], ["Si", 0.8333, 0.8333, 0.109], ["Si", 0.6667, 1.0, 0.109], ["Si", 0.8333, 0.3333, 0.109], ["Si", 0.0, 0.6667, 0.109], ["Si", 0.0, 0.1667, 0.109], ["C", 0.1667, 0.6667, 0.1227], ["C", 0.3333, 0.0, 0.1227], ["C", 0.1667, 0.1667, 0.1227], ["C", 0.3333, 0.5, 0.1227], ["C", 0.5, 0.8333, 0.1227], ["C", 0.5, 0.3333, 0.1227], ["C", 0.6667, 0.6667, 0.1227], ["C", 0.8333, 0.0, 0.1227], ["C", 0.6667, 0.1667, 0.1227], ["C", 0.8333, 0.5, 0.1227], ["C", 0.0, 0.8333, 0.1227], ["C", 0.0, 0.3333, 0.1227], ["Si", 0.1667, 0.6667, 0.1635], ["Si", 0.3333, 0.0, 0.1635], ["Si", 0.1667, 0.1667, 0.1635], ["Si", 0.3333, 0.5, 0.1635], ["Si", 0.5, 0.8333, 0.1635], ["Si", 0.5, 0.3333, 0.1635], ["Si", 0.6667, 0.6667, 0.1635], ["Si", 0.8333, 0.0, 0.1635], ["Si", 0.6667, 0.1667, 0.1635], ["Si", 0.8333, 0.5, 0.1635], ["Si", 0.0, 0.8333, 0.1635], ["Si", 0.0, 0.3333, 0.1635], ["C", 1.0, 0.5, 0.177], ["C", 0.1667, 0.8333, 0.177], ["C", 0.0, 0.0, 0.177], ["C", 0.1667, 0.3333, 0.177], ["C", 0.3333, 0.6667, 0.177], ["C", 0.3333, 0.1667, 0.177], ["C", 0.5, 0.5, 0.177], ["C", 0.6667, 0.8333, 0.177], ["C", 0.5, 1.0, 0.177], ["C", 0.6667, 0.3333, 0.177], ["C", 0.8333, 0.6667, 0.177], ["C", 0.8333, 0.1667, 0.177], ["Si", 1.0, 0.5, 0.218], ["Si", 0.1667, 0.8333, 0.218], ["Si", 0.0, 0.0, 0.218], ["Si", 0.1667, 0.3333, 0.218], ["Si", 0.3333, 0.6667, 0.218], ["Si", 0.3333, 0.1667, 0.218], ["Si", 0.5, 0.5, 0.218], ["Si", 0.6667, 0.8333, 0.218], ["Si", 0.5, 1.0, 0.218], ["Si", 0.6667, 0.3333, 0.218], ["Si", 0.8333, 0.6667, 0.218], ["Si", 0.8333, 0.1667, 0.218], ["C", 0.1667, 0.6667, 0.2317], ["C", 0.3333, 0.0, 0.2317], ["C", 0.1667, 0.1667, 0.2317], ["C", 0.3333, 0.5, 0.2317], ["C", 0.5, 0.8333, 0.2317], ["C", 0.5, 0.3333, 0.2317], ["C", 0.6667, 0.6667, 0.2317], ["C", 0.8333, 0.0, 0.2317], ["C", 0.6667, 0.1667, 0.2317], ["C", 0.8333, 0.5, 0.2317], ["C", 0.0, 0.8333, 0.2317], ["C", 0.0, 0.3333, 0.2317], ["H", 0.1667, 0.6667, 0.2548], ["H", 0.3333, 0.0, 0.2548], ["H", 0.1667, 0.1667, 0.2548], ["H", 0.3333, 0.5, 0.2548], ["H", 0.5, 0.8333, 0.2548], ["H", 0.5, 0.3333, 0.2548], ["H", 0.6667, 0.6667, 0.2548], ["H", 0.8333, 0.0, 0.2548], ["H", 0.6667, 0.1667, 0.2548], ["H", 0.8333, 0.5, 0.2548], ["H", 0.0, 0.8333, 0.2548], ["H", 0.0, 0.3333, 0.2548], ["O", 0.5857, 0.5225, 0.7986], ["O", 0.8352, 0.3375, 0.9191], ["O", 0.4777, 0.6552, 0.9137], ["O", 0.6527, 0.1481, 0.6764], ["Zr", 0.641, 0.1538, 0.9347], ["O", 0.8213, 0.6597, 0.9633], ["Nb", 0.7225, 0.0218, 0.6608], ["Zr", 0.731, 0.6927, 0.7212], ["O", 0.6588, 0.8367, 0.6295], ["O", 0.3046, 0.5899, 0.6779], ["O", 0.0369, 0.5255, 0.7723], ["Nb", 0.1259, 0.5873, 0.6644], ["O", 0.0195, 0.5125, 0.6289], ["O", 0.9466, 0.0929, 0.8244], ["O", 0.3811, 0.6965, 0.8618], ["O", 0.8361, 0.7445, 0.6813], ["Nb", 0.1284, 0.275, 0.8326], ["O", 0.1803, 0.7451, 0.8012], ["O", 0.2575, 0.336, 0.689], ["Zr", 0.5686, 0.6943, 0.7823], ["O", 0.749, 0.5392, 0.7426], ["Nb", 0.0185, 0.5602, 0.8157], ["O", 0.2326, 0.08, 0.7325], ["O", 0.326, 0.679, 0.9649], ["O", 0.5108, 0.0155, 0.9646], ["O", 0.7366, 0.8391, 0.7539], ["Nb", 0.2108, 0.7022, 0.9356], ["O", 0.1962, 0.0241, 0.9093], ["O", 0.5551, 0.8481, 0.676], ["O", 0.0012, 0.1593, 0.9116], ["Nb", 0.9864, 0.8173, 0.6542], ["O", 0.5045, 0.5194, 0.9664], ["O", 0.3931, 0.7042, 0.7824], ["O", 0.666, 0.8419, 0.9665], ["Zr", 0.4666, 0.1152, 0.8195], ["O", 0.4108, 0.2022, 0.6782], ["O", 0.9562, 0.82, 0.7326], ["O", 0.5394, 0.5922, 0.6896], ["O", 0.7851, 0.5005, 0.879], ["Nb", 0.3778, 0.5345, 0.8814], ["O", 0.0113, 0.4462, 0.6854], ["O", 0.2584, 0.5916, 0.7311], ["O", 0.1649, 0.5214, 0.9172], ["O", 0.4676, 0.3117, 0.7552], ["O", 0.062, 0.6668, 0.8513], ["Nb", 0.4991, 0.8983, 0.8699], ["Nb", 0.346, 0.4939, 0.7162], ["O", 0.3094, 0.8208, 0.9043], ["Nb", 0.0155, 0.0003, 0.9221], ["O", 0.1453, 0.8217, 0.6283], ["Nb", 0.2499, 0.1951, 0.7666], ["Zr", 0.0172, 0.3322, 0.9352], ["O", 0.8592, 0.0355, 0.6826], ["O", 0.0013, 0.9139, 0.8719], ["O", 0.1547, 0.3344, 0.965], ["O", 0.5274, 0.2788, 0.848], ["Zr", 0.4607, 0.3436, 0.9396], ["O", 0.8013, 0.1362, 0.7709], ["Nb", 0.636, 0.4126, 0.7736], ["Nb", 0.8505, 0.0129, 0.7807], ["O", 0.5093, 0.2183, 0.9138], ["Zr", 0.2178, 0.195, 0.6595], ["O", 0.8488, 0.6844, 0.6269], ["Nb", 0.1299, 0.898, 0.7165], ["Nb", 0.5282, 0.18, 0.6533], ["O", 0.8347, 0.8393, 0.9163], ["Zr", 0.6506, 0.7008, 0.9372], ["O", 0.0396, 0.4043, 0.8241], ["O", 0.0131, 0.989, 0.6294], ["O", 0.6539, 0.3347, 0.6286], ["O", 0.3453, 0.1678, 0.6271], ["O", 0.5423, 0.9857, 0.8336], ["O", 0.6587, 0.3394, 0.9631], ["O", 0.8229, 0.1484, 0.6282], ["O", 0.3465, 0.3449, 0.9051], ["O", 0.0016, 0.509, 0.9626], ["O", 0.3344, 0.1832, 0.966], ["Zr", 0.8321, 0.8988, 0.8489], ["O", 0.785, 0.7005, 0.8406], ["O", 0.2552, 0.3508, 0.7446], ["O", 0.649, 0.5186, 0.9212], ["O", 0.2177, 0.1845, 0.8522], ["O", 0.8311, 0.1828, 0.9631], ["O", 0.5224, 0.5952, 0.7422], ["O", 0.3356, 0.6714, 0.6287], ["O", 0.1745, 0.82, 0.9638], ["Zr", 0.1322, 0.8286, 0.8786], ["O", 0.1958, 0.4062, 0.8652], ["O", 0.2412, 0.3208, 0.8007], ["O", 0.0949, 0.7434, 0.6812], ["O", 0.1143, 0.9919, 0.6793], ["O", 0.4991, 0.0162, 0.6286], ["O", 0.044, 0.0768, 0.7698], ["O", 0.3338, 0.9909, 0.8608], ["O", 0.1734, 0.3091, 0.6294], ["O", 0.3103, 0.099, 0.7938], ["O", 0.619, 0.2454, 0.7917], ["Nb", 0.692, 0.5037, 0.8477], ["O", 0.7136, 0.8611, 0.8085], ["O", 0.5164, 0.5184, 0.8606], ["Zr", 0.8366, 0.5249, 0.9287], ["Zr", 0.3588, 0.1825, 0.8803], ["O", 0.0302, 0.693, 0.9148], ["O", 0.2302, 0.8251, 0.7385], ["O", 0.6672, 0.8801, 0.87], ["O", 0.502, 0.5343, 0.6291], ["Nb", 0.218, 0.6817, 0.7646], ["Nb", 0.489, 0.6706, 0.6566], ["O", 0.8141, 0.4954, 0.8145], ["O", 0.5943, 0.0285, 0.9009], ["O", 0.0116, 0.0056, 0.9631]]}, "structure_after_r2scan": {"lattice_angstrom": [[9.228, 5.328, 0.0], [-9.228, 5.328, 0.0], [0.0, 0.0, 46.194]], "sites_fractional": [["Si", 0.0046, 0.5006, 0.5937], ["Si", 0.1651, 0.83, 0.5925], ["Si", 0.0024, 0.9953, 0.593], ["Si", 0.1656, 0.3267, 0.5943], ["Si", 0.3337, 0.6648, 0.5939], ["Si", 0.3333, 0.1661, 0.5926], ["Si", 0.5011, 0.5047, 0.594], ["Si", 0.6677, 0.8346, 0.5933], ["Si", 0.4969, 0.9985, 0.5929], ["Si", 0.6655, 0.3328, 0.5936], ["Si", 0.8347, 0.667, 0.5916], ["Si", 0.832, 0.1638, 0.5925], ["C", 0.1692, 0.6661, 0.5795], ["C", 0.3319, 0.9985, 0.5795], ["C", 0.1661, 0.1631, 0.5793], ["C", 0.3316, 0.4974, 0.5804], ["C", 0.5, 0.8327, 0.5802], ["C", 0.5006, 0.3361, 0.5804], ["C", 0.6676, 0.668, 0.5796], ["C", 0.8356, 0.9983, 0.5799], ["C", 0.6652, 0.1658, 0.5798], ["C", 0.8344, 0.498, 0.5806], ["C", 0.0007, 0.8315, 0.5783], ["C", 0.0004, 0.3317, 0.5805], ["Si", 0.1674, 0.6665, 0.5388], ["Si", 0.3327, 0.9995, 0.5387], ["Si", 0.1664, 0.1658, 0.5387], ["Si", 0.3327, 0.4992, 0.5393], ["Si", 0.4997, 0.8331, 0.539], ["Si", 0.5, 0.3342, 0.5391], ["Si", 0.6666, 0.667, 0.5388], ["Si", 0.8339, 0.9993, 0.5389], ["Si", 0.6662, 0.1666, 0.5388], ["Si", 0.8335, 0.4992, 0.5391], ["Si", 0.0003, 0.8334, 0.5382], ["Si", 0.0004, 0.3332, 0.5392], ["C", 0.1667, 0.5, 0.5252], ["C", 0.3333, 0.8333, 0.5252], ["C", 0.1667, 1.0, 0.5252], ["C", 0.3333, 0.3333, 0.5252], ["C", 0.5, 0.6667, 0.5252], ["C", 0.5, 0.1667, 0.5252], ["C", 0.6667, 0.5, 0.5252], ["C", 0.8333, 0.8333, 0.5252], ["C", 0.6667, 1.0, 0.5252], ["C", 0.8333, 0.3333, 0.5252], ["C", 0.0, 0.6667, 0.5252], ["C", 0.0, 0.1667, 0.5252], ["Si", 0.1667, 0.5, 0.4842], ["Si", 0.3333, 0.8333, 0.4842], ["Si", 0.1667, 1.0, 0.4842], ["Si", 0.3333, 0.3333, 0.4842], ["Si", 0.5, 0.6667, 0.4842], ["Si", 0.5, 0.1667, 0.4842], ["Si", 0.6667, 0.5, 0.4842], ["Si", 0.8333, 0.8333, 0.4842], ["Si", 0.6667, 1.0, 0.4842], ["Si", 0.8333, 0.3333, 0.4842], ["Si", 0.0, 0.6667, 0.4842], ["Si", 0.0, 0.1667, 0.4842], ["C", 0.1667, 0.6667, 0.4706], ["C", 0.3333, 0.0, 0.4706], ["C", 0.1667, 0.1667, 0.4706], ["C", 0.3333, 0.5, 0.4706], ["C", 0.5, 0.8333, 0.4706], ["C", 0.5, 0.3333, 0.4706], ["C", 0.6667, 0.6667, 0.4706], ["C", 0.8333, 0.0, 0.4706], ["C", 0.6667, 0.1667, 0.4706], ["C", 0.8333, 0.5, 0.4706], ["C", 0.0, 0.8333, 0.4706], ["C", 0.0, 0.3333, 0.4706], ["Si", 0.1667, 0.6667, 0.4297], ["Si", 0.3333, 0.0, 0.4297], ["Si", 0.1667, 0.1667, 0.4297], ["Si", 0.3333, 0.5, 0.4297], ["Si", 0.5, 0.8333, 0.4297], ["Si", 0.5, 0.3333, 0.4297], ["Si", 0.6667, 0.6667, 0.4297], ["Si", 0.8333, 0.0, 0.4297], ["Si", 0.6667, 0.1667, 0.4297], ["Si", 0.8333, 0.5, 0.4297], ["Si", 0.0, 0.8333, 0.4297], ["Si", 0.0, 0.3333, 0.4297], ["C", 1.0, 0.5, 0.4162], ["C", 0.1667, 0.8333, 0.4162], ["C", 0.0, 0.0, 0.4162], ["C", 0.1667, 0.3333, 0.4162], ["C", 0.3333, 0.6667, 0.4162], ["C", 0.3333, 0.1667, 0.4162], ["C", 0.5, 0.5, 0.4162], ["C", 0.6667, 0.8333, 0.4162], ["C", 0.5, 1.0, 0.4162], ["C", 0.6667, 0.3333, 0.4162], ["C", 0.8333, 0.6667, 0.4162], ["C", 0.8333, 0.1667, 0.4162], ["Si", 1.0, 0.5, 0.3752], ["Si", 0.1667, 0.8333, 0.3752], ["Si", 0.0, 0.0, 0.3752], ["Si", 0.1667, 0.3333, 0.3752], ["Si", 0.3333, 0.6667, 0.3752], ["Si", 0.3333, 0.1667, 0.3752], ["Si", 0.5, 0.5, 0.3752], ["Si", 0.6667, 0.8333, 0.3752], ["Si", 0.5, 1.0, 0.3752], ["Si", 0.6667, 0.3333, 0.3752], ["Si", 0.8333, 0.6667, 0.3752], ["Si", 0.8333, 0.1667, 0.3752], ["C", 0.1667, 0.6667, 0.3616], ["C", 0.3333, 0.0, 0.3616], ["C", 0.1667, 0.1667, 0.3616], ["C", 0.3333, 0.5, 0.3616], ["C", 0.5, 0.8333, 0.3616], ["C", 0.5, 0.3333, 0.3616], ["C", 0.6667, 0.6667, 0.3616], ["C", 0.8333, 0.0, 0.3616], ["C", 0.6667, 0.1667, 0.3616], ["C", 0.8333, 0.5, 0.3616], ["C", 0.0, 0.8333, 0.3616], ["C", 0.0, 0.3333, 0.3616], ["H", 0.1667, 0.6667, 0.3384], ["H", 0.3333, 0.0, 0.3384], ["H", 0.1667, 0.1667, 0.3384], ["H", 0.3333, 0.5, 0.3384], ["H", 0.5, 0.8333, 0.3384], ["H", 0.5, 0.3333, 0.3384], ["H", 0.6667, 0.6667, 0.3384], ["H", 0.8333, 0.0, 0.3384], ["H", 0.6667, 0.1667, 0.3384], ["H", 0.8333, 0.5, 0.3384], ["H", 0.0, 0.8333, 0.3384], ["H", 0.0, 0.3333, 0.3384], ["Si", 0.9998, 0.5015, 0.9993], ["Si", 0.1673, 0.831, 0.9991], ["Si", 0.0017, 0.0004, 0.999], ["Si", 0.1649, 0.3331, 0.0003], ["Si", 0.3326, 0.6682, 0.0007], ["Si", 0.3316, 0.167, 0.0009], ["Si", 0.4999, 0.5035, 0.0019], ["Si", 0.6658, 0.8356, 0.0011], ["Si", 0.4997, 0.0013, 0.0001], ["Si", 0.6651, 0.3339, 0.9996], ["Si", 0.8313, 0.6657, 0.999], ["Si", 0.8322, 0.168, 0.9994], ["C", 0.1651, 0.6656, 0.0139], ["C", 0.3318, 0.9995, 0.0132], ["C", 0.165, 0.1665, 0.0137], ["C", 0.3318, 0.5007, 0.0137], ["C", 0.4989, 0.8346, 0.014], ["C", 0.5001, 0.3349, 0.0139], ["C", 0.668, 0.669, 0.0141], ["C", 0.8354, 0.0025, 0.0128], ["C", 0.6665, 0.1683, 0.0134], ["C", 0.8328, 0.5002, 0.0127], ["C", 0.9999, 0.8327, 0.0122], ["C", 0.9985, 0.3345, 0.0132], ["Si", 0.1661, 0.6662, 0.0545], ["Si", 0.3327, 0.9994, 0.0542], ["Si", 0.1659, 0.1663, 0.0545], ["Si", 0.3327, 0.5, 0.0546], ["Si", 0.4995, 0.8335, 0.0546], ["Si", 0.5003, 0.3335, 0.0546], ["Si", 0.6673, 0.6671, 0.0547], ["Si", 0.8342, 0.0008, 0.0541], ["Si", 0.6668, 0.1672, 0.0543], ["Si", 0.8332, 0.4999, 0.0541], ["Si", 0.9999, 0.8331, 0.0538], ["Si", 0.9994, 0.3336, 0.0542], ["C", 0.1667, 0.5, 0.068], ["C", 0.3333, 0.8333, 0.068], ["C", 0.1667, 1.0, 0.068], ["C", 0.3333, 0.3333, 0.068], ["C", 0.5, 0.6667, 0.068], ["C", 0.5, 0.1667, 0.068], ["C", 0.6667, 0.5, 0.068], ["C", 0.8333, 0.8333, 0.068], ["C", 0.6667, 1.0, 0.068], ["C", 0.8333, 0.3333, 0.068], ["C", 0.0, 0.6667, 0.068], ["C", 0.0, 0.1667, 0.068], ["Si", 0.1667, 0.5, 0.109], ["Si", 0.3333, 0.8333, 0.109], ["Si", 0.1667, 1.0, 0.109], ["Si", 0.3333, 0.3333, 0.109], ["Si", 0.5, 0.6667, 0.109], ["Si", 0.5, 0.1667, 0.109], ["Si", 0.6667, 0.5, 0.109], ["Si", 0.8333, 0.8333, 0.109], ["Si", 0.6667, 1.0, 0.109], ["Si", 0.8333, 0.3333, 0.109], ["Si", 0.0, 0.6667, 0.109], ["Si", 0.0, 0.1667, 0.109], ["C", 0.1667, 0.6667, 0.1227], ["C", 0.3333, 0.0, 0.1227], ["C", 0.1667, 0.1667, 0.1227], ["C", 0.3333, 0.5, 0.1227], ["C", 0.5, 0.8333, 0.1227], ["C", 0.5, 0.3333, 0.1227], ["C", 0.6667, 0.6667, 0.1227], ["C", 0.8333, 0.0, 0.1227], ["C", 0.6667, 0.1667, 0.1227], ["C", 0.8333, 0.5, 0.1227], ["C", 0.0, 0.8333, 0.1227], ["C", 0.0, 0.3333, 0.1227], ["Si", 0.1667, 0.6667, 0.1635], ["Si", 0.3333, 0.0, 0.1635], ["Si", 0.1667, 0.1667, 0.1635], ["Si", 0.3333, 0.5, 0.1635], ["Si", 0.5, 0.8333, 0.1635], ["Si", 0.5, 0.3333, 0.1635], ["Si", 0.6667, 0.6667, 0.1635], ["Si", 0.8333, 0.0, 0.1635], ["Si", 0.6667, 0.1667, 0.1635], ["Si", 0.8333, 0.5, 0.1635], ["Si", 0.0, 0.8333, 0.1635], ["Si", 0.0, 0.3333, 0.1635], ["C", 1.0, 0.5, 0.177], ["C", 0.1667, 0.8333, 0.177], ["C", 0.0, 0.0, 0.177], ["C", 0.1667, 0.3333, 0.177], ["C", 0.3333, 0.6667, 0.177], ["C", 0.3333, 0.1667, 0.177], ["C", 0.5, 0.5, 0.177], ["C", 0.6667, 0.8333, 0.177], ["C", 0.5, 1.0, 0.177], ["C", 0.6667, 0.3333, 0.177], ["C", 0.8333, 0.6667, 0.177], ["C", 0.8333, 0.1667, 0.177], ["Si", 1.0, 0.5, 0.218], ["Si", 0.1667, 0.8333, 0.218], ["Si", 0.0, 0.0, 0.218], ["Si", 0.1667, 0.3333, 0.218], ["Si", 0.3333, 0.6667, 0.218], ["Si", 0.3333, 0.1667, 0.218], ["Si", 0.5, 0.5, 0.218], ["Si", 0.6667, 0.8333, 0.218], ["Si", 0.5, 1.0, 0.218], ["Si", 0.6667, 0.3333, 0.218], ["Si", 0.8333, 0.6667, 0.218], ["Si", 0.8333, 0.1667, 0.218], ["C", 0.1667, 0.6667, 0.2317], ["C", 0.3333, 0.0, 0.2317], ["C", 0.1667, 0.1667, 0.2317], ["C", 0.3333, 0.5, 0.2317], ["C", 0.5, 0.8333, 0.2317], ["C", 0.5, 0.3333, 0.2317], ["C", 0.6667, 0.6667, 0.2317], ["C", 0.8333, 0.0, 0.2317], ["C", 0.6667, 0.1667, 0.2317], ["C", 0.8333, 0.5, 0.2317], ["C", 0.0, 0.8333, 0.2317], ["C", 0.0, 0.3333, 0.2317], ["H", 0.1667, 0.6667, 0.2548], ["H", 0.3333, 0.0, 0.2548], ["H", 0.1667, 0.1667, 0.2548], ["H", 0.3333, 0.5, 0.2548], ["H", 0.5, 0.8333, 0.2548], ["H", 0.5, 0.3333, 0.2548], ["H", 0.6667, 0.6667, 0.2548], ["H", 0.8333, 0.0, 0.2548], ["H", 0.6667, 0.1667, 0.2548], ["H", 0.8333, 0.5, 0.2548], ["H", 0.0, 0.8333, 0.2548], ["H", 0.0, 0.3333, 0.2548], ["O", 0.5977, 0.5106, 0.7982], ["O", 0.8339, 0.3283, 0.9196], ["O", 0.4723, 0.6345, 0.9137], ["O", 0.662, 0.1294, 0.6762], ["Zr", 0.6418, 0.143, 0.9351], ["O", 0.8187, 0.6538, 0.9634], ["Nb", 0.7614, 0.0306, 0.6618], ["Zr", 0.7363, 0.6766, 0.7202], ["O", 0.6637, 0.8395, 0.6295], ["O", 0.3452, 0.6238, 0.681], ["O", 0.0222, 0.5183, 0.772], ["Nb", 0.1541, 0.5917, 0.6617], ["O", 0.0242, 0.5131, 0.6289], ["O", 0.9507, 0.0777, 0.8246], ["O", 0.3745, 0.6802, 0.8626], ["O", 0.8471, 0.7336, 0.6814], ["Nb", 0.134, 0.257, 0.8318], ["O", 0.1989, 0.7133, 0.8029], ["O", 0.2742, 0.3378, 0.6855], ["Zr", 0.5736, 0.6772, 0.7817], ["O", 0.753, 0.5227, 0.7421], ["Nb", 0.0254, 0.546, 0.8158], ["O", 0.2438, 0.057, 0.7337], ["O", 0.3259, 0.6733, 0.965], ["O", 0.5096, 0.0107, 0.965], ["O", 0.7447, 0.8204, 0.7537], ["Nb", 0.2078, 0.6927, 0.9365], ["O", 0.1978, 0.0144, 0.909], ["O", 0.6409, 0.8441, 0.6812], ["O", 0.0027, 0.1505, 0.9119], ["Nb", 0.9929, 0.8065, 0.6533], ["O", 0.5038, 0.5111, 0.9663], ["O", 0.3974, 0.6833, 0.78], ["O", 0.6624, 0.8336, 0.9662], ["Zr", 0.4791, 0.101, 0.8193], ["O", 0.4066, 0.1682, 0.6792], ["O", 0.9655, 0.8042, 0.7322], ["O", 0.5509, 0.569, 0.6882], ["O", 0.7822, 0.4847, 0.8791], ["Nb", 0.3786, 0.5188, 0.8807], ["O", 0.0605, 0.4421, 0.6823], ["O", 0.2419, 0.5475, 0.7328], ["O", 0.1598, 0.5121, 0.9176], ["O", 0.4817, 0.297, 0.7586], ["O", 0.0538, 0.6572, 0.8505], ["Nb", 0.4948, 0.8812, 0.8715], ["Nb", 0.3537, 0.4779, 0.7149], ["O", 0.3079, 0.8089, 0.905], ["Nb", 0.017, 0.9914, 0.922], ["O", 0.1504, 0.818, 0.6279], ["Nb", 0.2625, 0.1764, 0.7666], ["Zr", 0.0159, 0.3227, 0.9353], ["O", 0.936, 0.0952, 0.6759], ["O", 0.9988, 0.9016, 0.8729], ["O", 0.1541, 0.3303, 0.9651], ["O", 0.5307, 0.2639, 0.8479], ["Zr", 0.463, 0.3361, 0.9397], ["O", 0.8112, 0.1161, 0.7689], ["Nb", 0.657, 0.4017, 0.7748], ["Nb", 0.8592, 0.9937, 0.7799], ["O", 0.5107, 0.207, 0.9141], ["Zr", 0.1949, 0.1775, 0.6582], ["O", 0.8483, 0.6801, 0.6268], ["Nb", 0.137, 0.8797, 0.7155], ["Nb", 0.5305, 0.1638, 0.6541], ["O", 0.8338, 0.833, 0.9168], ["Zr", 0.65, 0.6927, 0.9374], ["O", 0.049, 0.3913, 0.8231], ["O", 0.0135, 0.9815, 0.6292], ["O", 0.6507, 0.3239, 0.6295], ["O", 0.3371, 0.1661, 0.6281], ["O", 0.5488, 0.9708, 0.8355], ["O", 0.6591, 0.3338, 0.9631], ["O", 0.819, 0.1455, 0.6274], ["O", 0.3484, 0.3304, 0.9045], ["O", 0.0016, 0.5056, 0.9627], ["O", 0.3342, 0.1786, 0.9659], ["Zr", 0.828, 0.8838, 0.8494], ["O", 0.7858, 0.6868, 0.8415], ["O", 0.2725, 0.3258, 0.7417], ["O", 0.6501, 0.511, 0.9211], ["O", 0.2201, 0.1666, 0.8516], ["O", 0.8305, 0.1769, 0.9635], ["O", 0.5272, 0.5833, 0.7405], ["O", 0.3394, 0.6643, 0.6299], ["O", 0.1727, 0.8142, 0.9639], ["Zr", 0.1301, 0.8162, 0.8786], ["O", 0.1962, 0.3864, 0.865], ["O", 0.2491, 0.303, 0.7999], ["O", 0.1019, 0.7293, 0.6805], ["O", 0.1156, 0.9759, 0.6796], ["O", 0.4867, 0.0032, 0.6287], ["O", 0.0542, 0.0596, 0.7705], ["O", 0.3365, 0.9752, 0.8615], ["O", 0.1645, 0.3035, 0.6291], ["O", 0.3177, 0.0776, 0.7942], ["O", 0.6318, 0.2267, 0.792], ["Nb", 0.6941, 0.4887, 0.8472], ["O", 0.7181, 0.8465, 0.8079], ["O", 0.5153, 0.5034, 0.8594], ["Zr", 0.8359, 0.5159, 0.9292], ["Zr", 0.3634, 0.169, 0.8804], ["O", 0.028, 0.6846, 0.9148], ["O", 0.233, 0.7996, 0.7379], ["O", 0.6598, 0.8542, 0.871], ["O", 0.5091, 0.5356, 0.6292], ["Nb", 0.2153, 0.654, 0.7631], ["Nb", 0.516, 0.672, 0.6581], ["O", 0.8132, 0.4773, 0.8144], ["O", 0.5951, 0.0098, 0.9023], ["O", 0.0122, 0.0007, 0.963]]}, "definitions": "The barrier for holes is the channel's valence edge less the insulator's, and that for electrons is the insulator's conduction edge less the channel's. By our own rule, the glass's valence edge passes over one filled level for every 20 anions, which in oxides usually puts it 0.2 to 0.7 eV under the highest, and with nitrogen can put it further. Its conduction edge passes over up to as many empty levels that are spread over fewer than ten atoms.", "run_times": ["r²SCAN and HSE06 on the channel's crystal (8 atoms): 8 s on 16 vCPUs (Intel Xeon).", "melt, quench and vibrations of the glass with PET-MAD, 6 runs (99 atoms): 1,714 to 1,851 s each on 4 vCPUs (AMD EPYC).", "r²SCAN relaxation of the glass in the DFT code, 6 runs (99 atoms): 218 to 491 s each on 16 vCPUs (Intel Xeon).", "levels of the glass in the DFT code, once with HSE06 and twice with dielectric-dependent PBE0, 6 runs (99 atoms): 232 to 501 s each on 16 vCPUs (AMD EPYC, Intel Xeon).", "melt and quench of the insulator on the channel with PET-MAD, 10 runs (279 atoms): 775 to 1,324 s each on 16 vCPUs (AMD EPYC, Intel Xeon).", "r²SCAN relaxation of the stack in the DFT code, 10 runs (375 atoms): 200 to 402 s each on 16 vCPUs (AMD EPYC, Intel Xeon)."]}